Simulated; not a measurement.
{"material": "amorphous Si₆₇B₂₁H₁₂ at 2.285 g/cm³", "family": "covalent amorphous films", "design": {"base": "Si", "second": "H", "second_percent": 12, "third": "B", "third_percent": 21, "fourth": null, "fourth_percent": 0, "packing": 100}, "nominal_atomic_percent": {"B": 21.0, "H": 12.0, "Si": 67.0}, "method": "Learned potentials (NEPs) cooled 6 melts of about 109 atoms (starting temperature 2200 to 2500 K) at 5.2 to 320 K/ps, at the design's density. Of several coolings of each, the amorphous one of lowest energy was annealed by the learned potential PET-MAD. The amorphous ones were 6 from NEP89. r²SCAN+rVV10 then relaxed each glass's atoms at 0 K. Springs hindered gas molecules from forming while it was hot, and where there is Si they also hinder any O from bonding to C or H. The density is an input. So fast a quench leaves far more dangling bonds than a real film has, and the composition may really crystallise or unmix. VASP then calculated the cells in r²SCAN+rVV10 at one k-point, without spin. A cell counts as relaxed if no force is over 0.15 eV/Å. A learned potential proposes how the ions follow a strain or a field, and directions in which it slides are pinned. That can leave one cell's modulus a fifth too high. The moduli are Voigt's averages, an upper bound. Neighbours are counted within 0.4 Å of the sum of their covalent radii but not across four-membered rings, and their means are over the atoms other than hydrogen. The mean bond length averages each kind of bond's median, and leaves out bonds to hydrogen. The formation energy is from the elements' crystals and molecules, whose runs had their own cutoff and k-meshes, with no correction. The electrons' responses are plain r²SCAN's. The spectrum is of independent electrons on a finer mesh, with the empty bands raised by HSE06's shift. The index is at 633 nm, from ε∞ in a finite field, with that spectrum's dispersion. A defect's absorption can pull a cell's index below √ε∞.", "check_against_measurements": {"summary": "Against measurements on deposited films, at their measured densities, this method's mean error, and its root-mean-square error in a change, were: Young's modulus 15% high and 31% (9 cases, and 4 with no value); index 31% high and 76% (10 cases, and 7 with no value); dielectric constant κ 4% low and 23% (13 cases, and 1 with no value). Over amorphous materials of all sorts, they were 1% high and 2% for 50 bond lengths, and 1% high and 13% for 53 coordination numbers. The index did no better than predicting no change. No formation energy or thermal conductivity was compared.", "properties": {"Young's modulus": {"bar": "missed, with an error in a change of 31%, against a bar of 22% and 143% for predicting no change", "least_change_taken_as_resolved": "37%"}, "dielectric constant κ": {"bar": "missed, with an error in a change of 23%, against a bar of 15% and 40% for predicting no change", "least_change_taken_as_resolved": "27%"}, "mean bond length": {"bar": "missed, with an error in a change of 2.7% among films, against a bar of 2% and 22% for predicting no change", "least_change_taken_as_resolved": "4%"}, "mean coordination number": {"bar": "missed, with an error in a change of 13% (15% among films), against a bar of 10% and 69% for predicting no change", "least_change_taken_as_resolved": "17%"}}, "failed": {"refractive index": "an error in a change of 76%, against a bar of 3.5% and 18% for predicting no change"}}, "caution": "Some of these results are doubtful; see the notes after them.", "density_g_per_cm3": {"mean": 2.285, "standard_error": 0.0, "cells": 6}, "youngs_modulus_gpa": {"mean": 114.524, "standard_error": 3.274, "cells": 6}, "mean_coordination": {"mean": 4.345, "standard_error": 0.028, "cells": 6}, "mean_bond_length_angstrom": {"mean": 2.2, "standard_error": 0.006, "cells": 6}, "formation_energy_ev_per_atom": {"mean": 0.26, "standard_error": 0.015, "cells": 6}, "pressure_gpa": {"mean": 0.72, "standard_error": 0.307, "cells": 6}, "reuss_lower_bound_on_youngs_modulus_gpa": 110.149, "neighbours": {"B": {"B": {"number": 2.493, "median_distance_angstrom": 1.771}, "H": {"number": 0.486, "median_distance_angstrom": 1.21}, "Si": {"number": 2.08, "median_distance_angstrom": 2.035}}, "H": {"B": {"number": 0.859, "median_distance_angstrom": 1.21}, "Si": {"number": 0.231, "median_distance_angstrom": 1.499}}, "Si": {"B": {"number": 0.654, "median_distance_angstrom": 2.035}, "H": {"number": 0.041, "median_distance_angstrom": 1.499}, "Si": {"number": 3.426, "median_distance_angstrom": 2.361}}}, "notes_on_the_results": {"remarks": ["Cell 1 gave no response to a field. Its gap in r²SCAN is under 0.25 eV, which is too narrow for a finite field.", "Cell 2 gave no response to a field. Its gap in r²SCAN is under 0.25 eV, which is too narrow for a finite field.", "Cell 4 gave no response to a field. Its gap in r²SCAN is under 0.25 eV, which is too narrow for a finite field.", "Cell 3's response to a field is kept, but is doubtful. Its gap in r²SCAN is under 0.25 eV on the spectrum's finer mesh, and defect levels often inflate such a cell's ε∞, which here is 17.7.", "HSE06's highest filled and lowest empty levels at Γ, which may be a defect's, lie 0.19, 0.24, 0.78, 0.24 eV apart in the cells. It puts the six levels on each side of the gap 0.32 eV further apart, on average, than r²SCAN does."]}, "run_times": ["melt and quenches on learned NEPs in LAMMPS, and an anneal on PET-MAD-S 1.6, 6 runs (109 to 110 atoms): 2,637 to 3,086 s each on 4 vCPUs (Intel Xeon).", "r²SCAN+rVV10 relaxation in VASP, 6 runs (109 to 110 atoms): 388 to 834 s each on 16 vCPUs (AMD EPYC, Intel Xeon).", "r²SCAN response to a field in VASP, with no result, 3 runs: 36 to 61 s each on 16 vCPUs (AMD EPYC, Intel Xeon).", "r²SCAN+rVV10 elastic constants in VASP, 6 runs (109 to 110 atoms): 462 to 1,340 s each on 16 vCPUs (AMD EPYC, Intel Xeon).", "HSE06 levels in VASP, 4 runs (109 atoms): 65 to 79 s each on 16 vCPUs (AMD EPYC, Intel Xeon).", "r²SCAN optical spectrum in VASP, 4 runs (109 atoms): 239 to 583 s each on 16 vCPUs (AMD EPYC, Intel Xeon).", "r²SCAN response to a field in VASP (109 atoms): 789 s on 16 vCPUs (Intel Xeon).", "r²SCAN+rVV10 force constants in VASP (109 atoms): 378 s on 16 vCPUs (AMD EPYC)."]}